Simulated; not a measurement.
{"film": "amorphous In–Ga–Zn oxide (In:Ga:Zn = 5:1:6)", "defect": "an oxygen vacancy", "method": "Plane-wave PAW DFT in VASP 6.6.1, with the potentials In_d, Ga_d_GW, Zn, O and H, at 450 eV, in a periodic amorphous cell of about 72 metal atoms, made self-consistent at the one k-point (¼, ¼, ¼). Each run begins with a rough one in PBEsol, which in a charged cell gives a BRMIX warning, as it starts from neutral atoms. Every run is a single point at a structure that r²SCAN relaxed in our DFT code, in a cell that a learned potential had quenched. A defect's structure is a minimum from a search about one site. It needn't be the lowest there, nor its charge the stable one. The cell has one defect for about 100 O, and a uniform background cancels any charge. Its O are matched to the perfect film's by the least movement, which also names any vacant site, and a distance from the defect is from the nearest of that site and its H. r²SCAN and LAK are meta-GGAs, and HSE06 is a screened hybrid. A shift is a core electron's binding energy, as XPS sees it, less its element's mean in the perfect cell. An initial-state shift has no hole, and is that of the depth of r²SCAN's 1s level, for the metals too. A shift with the hole comes from the cost in total energy of taking an electron from one atom's O 1s, In 3d, Ga 2p or Zn 2p shell and out of the cell, while the valence electrons relax, without spin, and the atoms and the other core electrons are held. That cost less the 1s level's depth is set against its mean over eight O, or two atoms of that metal, drawn at random from the perfect cell, and the difference is added to the initial-state shift. A defect's cell is aligned with the perfect one on the levels of the half of the atoms that lie furthest from the defect. The atoms described are any hydroxyl's O, the nearest metal to any H on metal and, where electrons are trapped, the nearby metal or pair of metals whose spheres gain most s electrons in r²SCAN. Beside an H, those must also match the metals that hold the electrons in our DFT code. If that leaves no O or no metal, the most changed one is added, which is that within 4 Å whose 1s level the defect moves most, up or down. In, Ga and Zn count as bonded to O within 2.65, 2.35 and 2.5 Å, and to H within 2.45, 2.2 and 2.25, and H to O within 1.3.", "film's_making": "The film is modelled by 7 cubic, periodic and stoichiometric cells of 162 atoms, with no surface and no hydrogen of their own. A learned potential cooled each from a melt, at 10 K/ps from 1,900 to 700 K, at no pressure. 1 more of this film's cells was dropped for beginning to crystallise. r²SCAN relaxed the cells to zero pressure, though a cube keeps a shear stress of about 1 GPa, and aged them: it put a vacancy (neutral, and +2) or a proton at each O, or a hydride beside each metal atom, relaxed, undid that and relaxed again, and kept any form that was over 0.04 eV lower with no O–O or metal–metal bond. A wider search can still find lower ones. A sputtered or ALD film isn't made so, and its structure may differ.", "known_errors": "An initial-state shift can have the wrong sign beside a defect: in our first 450 or so defects, r²SCAN's hole added 0.4 to 1.0 eV at a hydroxyl, and took 0.3 to 1.0 eV from a metal with trapped electrons, 0.2 ± 0.1 from a hydride's metal and 0.1 ± 0.2 from an O beside a vacancy. Beside a charged defect that was alone, with no free carriers, the shifts would be roughly 0.2 eV higher for each positive charge and lower for each negative one, which can be 100% of them, and that isn't added. The few drawn atoms leave the zero of the shifts with a hole unsure by about 0.04 eV, or 8% of a shift of 0.5 eV. In five defects' cells, a cutoff of 600 eV or four k-points moved r²SCAN's shifts by at most 0.01 eV, or 2% of their mean size. Between gases, such shifts were within about 5% of those of PySCF with all electrons, though each metal had only two or three gases. No larger cell was tried, and no second code has repeated a film.", "lab_check": "Against hydroxyls' measured O 1s shifts in eight crystalline hydroxides and oxyhydroxides, r²SCAN's were 14% (0.16 eV) off on average, mostly too small, which passes our bar of 25%. LAK's and HSE06's were 12% off. In amorphous InGaZnO₄, ZnGa₂O₄ and ZnAl₂O₄, seven separations of O 1s from a metal's line, less the same in that metal's own oxide, were 92% (0.23 eV) off in r²SCAN, which misses that bar, though the sources themselves scatter by 0.1 to 0.3 eV. The shifts of metal–metal bonds in GaSe and InSe had the right sign and were 33% too small, but are too few for a test. No shift at a vacancy or a hydride was checked.", "series": "XPS shifts: oxygen vacancies in amorphous In–Ga–Zn oxide (In:Ga:Zn = 5:1:6)", "cell": {"name": "cell 7, site 100", "atoms_with_no_defect": "In30 Ga6 Zn36 O90", "side_Å": 12.73, "film's_density_g/cm³": 6.14}, "charge": "+2", "metals_about_the_vacant_site_in_the_perfect_film": "In2Zn2", "atoms_within_4_Å_of_the_defect_or_described_below,_by_their_numbers_in_this_cell,_xyz_in_Å": "the vacant site: 0.00 0.00 0.00; Zn 59: -0.37 -1.13 1.76; In 23: 1.82 1.20 0.17; O 122: -0.72 -1.60 -1.34; In 14: -2.13 -0.09 -0.89; Zn 36: 1.18 -0.94 -1.86; O 78: 1.28 0.18 2.03; O 81: 1.29 1.00 -1.93; O 146: -2.33 -0.87 1.03; O 111: -1.58 1.87 -1.15; O 128: 2.80 -0.60 -0.38; O 104: -1.23 1.59 2.20; O 137: 0.94 -2.57 1.41; O 73: 0.75 3.01 0.25; Zn 50: 0.34 -3.14 -0.29; Zn 48: -0.39 1.75 -2.69; In 0: -1.30 2.96 0.69; Zn 54: 2.72 -1.58 1.49; Zn 62: 0.44 1.93 3.06; O 143: 1.80 -2.93 -1.64; O 155: -0.89 -0.97 3.61", "atoms": [{"line": "O 1s of atom 146", "is": "the most changed O within 4 Å", "neighbours_(and_how_many_O_each_metal_has)": "Zn at 2.00 Å (4 O), In at 2.09 Å (4 O), Zn at 2.11 Å (4 O), In at 2.30 Å (6 O)", "from_the_defect_Å": 2.69, "in_the_perfect_film": "Zn at 1.91 Å (4 O), In at 2.06 Å (5 O), In at 2.16 Å (6 O)", "moved_from_there_Å": 0.4, "initial-state_shift_in_r²SCAN_eV": 0.66, "of_which_the_change_from_the_perfect_film_eV": 0.96, "shift_with_the_hole_eV": {"r²SCAN": 0.56, "LAK": 0.58, "HSE06": 0.6}}, {"line": "In 3d of atom 23", "is": "the most changed metal within 4 Å", "neighbours": "O at 2.11, 2.11, 2.12, 2.18 and 2.18 Å; nearest metal Zn at 3.02 Å", "from_the_defect_Å": 2.19, "in_the_perfect_film": "O at 2.12, 2.12, 2.14, 2.18, 2.22 and 2.32 Å; nearest metal Zn at 2.94 Å", "moved_from_there_Å": 0.07, "initial-state_shift_in_r²SCAN_eV": 0.13, "of_which_the_change_from_the_perfect_film_eV": 0.57, "shift_with_the_hole_eV": {"r²SCAN": 0.09, "LAK": 0.1, "HSE06": 0.11}}], "other_atoms_within_4_Å": {"columns": "the atom (and its neighbours), its distance from the defect in Å, its initial-state shift in r²SCAN, and the change in that from the perfect film, in eV", "rows": ["Zn 59 (4 O) 2.13 0.38 0.49", "O 122 (In2Zn2) 2.21 0.49 0.77", "In 14 (4 O, was 5 O) 2.31 0.47 0.53", "Zn 36 (5 O) 2.40 0.27 0.13", "O 78 (In2Zn3, was In2Zn4) 2.41 0.17 0.30", "O 81 (InZn3) 2.53 0.17 0.32", "O 111 (In2Zn, was In3Zn) 2.70 0.14 -0.11", "O 128 (InZn3, was InZn2) 2.89 0.07 0.48", "O 104 (In2Zn) 2.97 -0.40 0.01", "O 137 (InZn3) 3.08 0.38 0.29", "O 73 (In3Zn) 3.11 0.06 0.08", "Zn 50 (4 O) 3.17 0.36 0.23", "Zn 48 (4 O) 3.24 0.02 -0.23", "In 0 (5 O) 3.31 -0.28 -0.23", "Zn 54 (5 O) 3.48 0.16 0.01", "Zn 62 (4 O) 3.64 0.05 0.12", "O 143 (GaZn3) 3.80 0.62 0.08", "O 155 (In2Zn2) 3.84 -0.23 0.05"]}, "initial-state_shifts_in_r²SCAN_of_the_cell's_89_O": {"mean_change_from_the_perfect_film_of_the_11_within_4_Å_eV": 0.29, "greatest_eV": {"here": 0.78, "at_the_same_sites_in_the_perfect_film": 0.75}, "number_over_+0.8_eV": {"here": 0, "at_the_same_sites_in_the_perfect_film": 0}}, "rough_addition_to_the_shifts_beside_the_defect_if_it_were_alone,_with_no_background_or_free_carriers,_as_a_point_charge_in_the_film's_calculated_static_permittivity_eV": 0.39, "mean_seconds_for_one_hole_on_16_vCPUs,_with_the_last_two_starting_from_r²SCAN's_orbitals": {"the start in PBEsol": 251, "r²SCAN": 374, "LAK": 509, "HSE06": 2901}, "run_times": ["r²SCAN ground state, with core levels and field gradients, in VASP, 2 runs (161 to 162 atoms): 623 to 732 s each on 16 vCPUs (AMD EPYC, Intel Xeon).", "single points with a core hole in r²SCAN, then LAK, then HSE06, in VASP, 2 runs (161 atoms): 3,489 to 4,584 s each on 16 vCPUs (AMD EPYC).", "LAK ground state, with core levels and field gradients, in VASP (161 atoms): 862 s on 16 vCPUs (AMD EPYC).", "HSE06 ground state, with core levels and field gradients, in VASP (161 atoms): 3,805 s on 16 vCPUs (AMD EPYC)."]}